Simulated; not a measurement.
{"formula": "YCo9Si4", "space_group": "I4/mcm", "property": "orbital make-up of the electronic states", "method": {"name": "r²SCAN, with Löwdin's projections of the states", "program": "our DFT code", "known_error": "In our tests on 61 crystals, our DFT code and VASP agreed within 0.05 eV on a centre and 1 point on a share nine times in ten, but another choice of orbitals often changes a share by 10 to 60% of itself, and typically moves a centre by 0.1 eV, or by 0.3 for an early metal's d and 0.7 for a metal's p."}, "notes": ["Our DFT code projects the states on free atoms' orbitals, made orthogonal by Löwdin's method, and our own script averages over energy, so counts and shares are approximate.", "A shell's centre is the mean energy of the middle 80% of its filled states, over all its element's atoms, and its marks are the means around their 10% and 90% points. Its count includes its share of the bonds, so a formally empty shell has one too.", "Energies are from the Fermi level, and states are counted down to −12 eV, or −17 for Y 4d and Si 3p. A shell may have gaps between its marks, so its centre is a mean and needn't be a level. Weight in a distant band can pull a mark far out, and the centre too.", "Densities of states are of both spins, and are converged to about 5%, except beside narrow peaks and in dips. Those at the Fermi level are averaged over about 0.1 eV, so beside a steep edge they take in its tail.", "The rest of the states lies in shells that aren't named, such as most elements' outer s, or in no orbital, as between the atoms. Most metals' empty p shells aren't projected on, so their neighbours' counts and shares take in part of that weight.", "The d shell of Y is wide enough to take in part of the neighbours' states, so its weight in the filled states and at the Fermi level can be too high.", "The remaining notes are on the crystal's structure and ground state.", "r²SCAN puts the magnetic metals Cr, Fe and Co too low in energy beside many of their compounds, so one that has been made can seem unstable, most of all where that element is among its competing phases.", "r²SCAN can give a metal moments that are too large, or that the real one lacks, and can choose the wrong order."], "structure": {"cell": {"a": 7.645, "c": 11.542}, "sites": [["Y", "4a", 0, 0, 0.25], ["Co", "4d", 0, 0.5, 0], ["Co", "16k", 0.0685, 0.196, 0], ["Co", "16l", 0.1297, 0.6297, 0.3194], ["Si", "16l", 0.1672, 0.6672, 0.1247]], "relaxed_in": "r²SCAN", "starting_structure": "a calculated one from the Materials Project"}, "values": {"filled_shells": {"Y 4d": {"electrons_per_atom": 2.2, "centre_eV": -2.98, "lower_mark_eV": -7.8, "upper_mark_eV": -0.5}, "Co 3d": {"electrons_per_atom": 7.9, "centre_eV": -2.44, "lower_mark_eV": -4.7, "upper_mark_eV": -0.7}, "Si 3p": {"electrons_per_atom": 3.1, "centre_eV": -4.47, "lower_mark_eV": -7.2, "upper_mark_eV": -1.5}}, "states_at_the_fermi_level_per_eV_per_atom": 0.33, "mean_states_per_eV_per_atom_in_ranges_from_the_fermi_level": {"−1.5 to 0 eV": 1.09, "−0.3 to 0 eV": 0.63, "0 to 0.3 eV": 0.49, "0 to 1.5 eV": 0.68}, "shares_at_the_fermi_level_percent": {"Co 3d": 62, "Si 3p": 18, "Y 4d": 8, "the rest": 12}, "states_at_the_fermi_level_per_eV_per_atom_of_its_element": {"Y 4d": 0.37, "Co 3d": 0.32, "Si 3p": 0.21}}, "ground_state": {"method": "r²SCAN", "program": "our DFT code", "energy_above_hull_meV_per_atom": 9, "magnetic_order": "ferromagnetic"}, "notes_on_the_results": {"notes": ["Within 1.5 eV of the Fermi level the density of states, per eV and atom and averaged over about 0.1 eV, is highest (1.50) at −1.30 eV. Within 1.5 eV of the Fermi level it is lowest (0.33) at +0.05 eV."]}, "run_times": {"this_property": ["Our DFT code, r²SCAN single point with density of states (28 atoms, 6×6×6 k-mesh, 12×12×12 k-mesh for the density of states, spin-polarised): 3.1 min on 16 vCPUs (AMD EPYC)."]}}